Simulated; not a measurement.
{"molecule": "SnMe(vinyl)", "what": "The cross section and rate for the ionisation of methyl(vinyl)tin by electrons, with its polarisability, in the gas", "formula": "C3H6Sn", "ligands": {"Me": "methyl", "vinyl": "vinyl"}, "about": "Each species is calculated as one molecule in vacuum, in its lowest form found. Molecules are chosen to fill series, and some have never been made.", "series": ["The ions of MMe(vinyl), in the gas", "The ions of Sn(vinyl)X, in the gas", "The ions of SnMeX, in the gas", "The ions of SnMeₙ(vinyl), in the gas", "The ions of SnMe₂₋ₙ(vinyl)ₙ, in the gas"], "method": {"structure": "The lowest form found of the neutral, a singlet, from starts that the learned potential OrbMol-v2 proposed. It was relaxed in ωB97X-D3(BJ), in PySCF.", "cross_section": "The binary-encounter-Bethe (BEB) model of Kim and Rudd (Phys. Rev. A 50, 3954), a formula with no fitted constant, on the binding and kinetic energies of Hartree–Fock orbitals from PySCF 2.15.1. Those are in def2-TZVP. The level with the largest share (94%) of the orbital that ωB97X-D3(BJ)'s ion lacks is moved to ωB97M-V's vertical ionisation energy, as is any that lies above that, and the others keep Hartree–Fock's energies, which are often too deep. The rates depend strongly on those levels, so they're rougher than the peak. It's the total over all the ions that a collision gives, but leaves out excitation followed by autoionisation. Orbitals of like energies are listed together. Atoms beyond Ne have that basis uncontracted, and SBKJC core potentials, after Huo and Kim (Chem. Phys. Lett. 319, 576). Ionisation from those cores is left out.", "on_G₀W₀'s_levels": "The same sum, on ωB97X-D3(BJ)'s orbitals in that basis, with their binding energies from PySCF's G₀W₀ (density-fitted, by analytic continuation), and with no level moved. Each estimates a band of the photoelectron spectrum, without spin–orbit coupling, though beyond about 20 eV a real band often breaks up into satellites. Levels that DFT puts deeper than 40 eV only keep DFT's energies, and are marked so. A level's make-up is Löwdin's, in the free atoms' orbitals.", "dipole_and_polarisability": "ωB97M-V without its VV10 term, in PySCF, with all electrons in x2c-TZVPPall and diffuse functions. The polarisability is the electronic part alone, from the dipole in small static fields."}, "checks_against_measurements": ["On 13 measured peak cross sections of main-group molecules (etchants, CO2 and halides of Si, Ga, Ge and Sn), BEB on Hartree–Fock's levels is off by a mean of 1.54 Å² (20.6%), and it misses the limits that were set beforehand (20% in values, 50% in their differences, and 85% of those with the right sign). Its mean signed error is -9.8%, and its largest is 3.71 Å². Its differences between related molecules are 38% off, and 10 of the 11 that are clearly not zero have the right sign. On those 13, BEB on G₀W₀'s levels is off by 22.7%, and misses the limits too. On 7 more (alcohols, oxides of nitrogen and C2H2), which are too few to judge, the two are off by 12.5% and 20.6%, or 16.1% and 19.5% with a rough value for SiMe4.", "The rates, and the cross sections away from the peak, aren't checked.", "On 240 measured photoelectron bands up to 20 eV, of 50 small closed-shell molecules with no metal (matched in order), G₀W₀ is off by a mean of 0.24 eV (1.6%) and at most 1.0 eV, which passes the limit of 3% that was set beforehand. On 58 measured first bands of closed shells, many with heavy atoms, G₀W₀ is off by a mean of 0.15 eV (1.3%) and at most 0.5 eV, which passes the limit of 3% that was set beforehand. Radicals' aren't checked.", "On 16 measured polarisabilities (of hydrides, halides, three metallocenes and OsO4), ωB97M-V is off by a mean of 0.31 Å³ (3.6%), which passes the limit of 6% that was set beforehand, as do its trends. It had no case like this one, so this counts as unchecked."], "vertical_ionisation_energy_eV": {"ωB97M-V": 8.04, "PBE0-D3(BJ)": 7.94, "r²SCAN-D4": 7.89, "B2GP-PLYP-D3(BJ)": 8.05, "CCSD(T)": 8.15}, "Hartree–Fock_orbitals_[binding_eV,kinetic_eV,electrons]": [[8.1, 15.7, 2, "moved to the ionisation energy"], [10.2, 24.5, 2], [10.4, 27.3, 2], [14.2, 24.8, 2], [14.7, 24.6, 4], [15.8, 28.4, 2], [17.2, 22.9, 2], [20.9, 32.8, 2], [24.9, 31.6, 2], [27.9, 40.2, 2], [305.2, 435.9, 6]], "BEB_cross_section_Å²": {"10 eV": 0.657, "12 eV": 1.73, "15 eV": 3.3, "20 eV": 6.18, "30 eV": 9.86, "50 eV": 12.3, "70 eV": 12.5, "100 eV": 11.7, "200 eV": 8.85, "500 eV": 4.99, "1000 eV": 2.98}, "its_peak": {"eV": 62, "Å²": 12.6}, "BEB_rate_coefficient_for_Maxwellian_electrons_m³_per_s": {"kT = 2 eV": {"value": 8.6e-16, "with_the_methods'_highest_and_lowest_ionisation_energies": [8.1e-16, 9.3e-16]}, "kT = 3 eV": {"value": 5e-15, "with_the_methods'_highest_and_lowest_ionisation_energies": [4.9e-15, 5.3e-15]}, "kT = 5 eV": {"value": 2.5e-14, "with_the_methods'_highest_and_lowest_ionisation_energies": [2.5e-14, 2.6e-14]}, "kT = 10 eV": {"value": 1.1e-13, "with_the_methods'_highest_and_lowest_ionisation_energies": [1.1e-13, 1.1e-13]}}, "on_G₀W₀'s_levels": {"G₀W₀_levels_[binding_eV,kinetic_eV,electrons,make-up]": [[8.2, 17.4, 2, "43% Sn 5p, 24% Sn 5s"], [9.9, 28.0, 2, "65% C 2p"], [10.2, 26.4, 2, "95% C 2p"], [13.4, 28.7, 2, "54% C 2p, 35% H 1s"], [13.8, 24.6, 4, "57% C 2p, 35% H 1s"], [14.6, 27.6, 2, "61% C 2p"], [15.8, 21.3, 2, "62% C 2p"], [18.7, 33.4, 2, "33% C 2s, 31% H 1s"], [21.9, 32.2, 2, "51% C 2s, 39% H 1s"], [23.9, 40.7, 2, "65% C 2s"], [279.2, 435.5, 6, "99% C 1s", "DFT's"]], "BEB_cross_section_Å²": {"10 eV": 0.575, "12 eV": 1.69, "15 eV": 3.47, "20 eV": 6.66, "30 eV": 10.7, "50 eV": 13.3, "70 eV": 13.4, "100 eV": 12.6, "200 eV": 9.47, "500 eV": 5.33, "1000 eV": 3.18}, "its_peak": {"eV": 62, "Å²": 13.5}, "BEB_rate_coefficient_for_Maxwellian_electrons_m³_per_s": {"kT = 2 eV": 8.3e-16, "kT = 3 eV": 5.1e-15, "kT = 5 eV": 2.6e-14, "kT = 10 eV": 1.1e-13}, "agreement": "Its first level, at 8.19 eV, is 2% above ωB97M-V's vertical ionisation energy. Its peak is 8% above that on Hartree–Fock's levels, and its rate at kT = 3 eV is 1% above theirs."}, "in_ωB97M-V": {"dipole_moment_D": 0.33, "mean_polarisability_Å³": 12.9}, "atoms_in_ωB97X-D3(BJ)_Å": "Sn 0.000 0.000 0.000; C 0.980 0.898 -1.724; H 1.141 0.130 -2.488; H 0.414 1.720 -2.162; H 1.968 1.266 -1.427; C 1.436 -2.314 1.349; C 1.559 -1.450 0.340; H 2.183 -3.074 1.576; H 0.567 -2.301 2.005; H 2.454 -1.515 -0.280", "run_times": ["ωB97X-D3(BJ) relaxations of a neutral species, with its vibrations, and its single points in four functionals and with spin–orbit coupling, and its ions at that structure, its Hartree–Fock orbitals and its dipole in small fields, in PySCF (10 atoms): 1,067 s on 4 vCPUs (AMD EPYC).", "ωB97X-D3(BJ) single points of a neutral and its cation, with the neutral's Hartree–Fock orbitals and G0W0 levels, in PySCF (10 atoms): 43 s on 4 vCPUs (Intel Xeon)."]}